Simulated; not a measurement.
{"formula": "MgNiO3", "space_group": "R-3", "property": "Seebeck coefficient against doping and temperature", "of": {"carriers": "holes"}, "method": {"name": "Boltzmann equation at a constant relaxation time, on r²SCAN+U's bands with spin–orbit coupling", "program": "The DFT code and BoltzTraP2 26.3.1", "known_error": "In our only tests with gaps over 1 eV in r²SCAN, on three oxides and TiCoSb, whose gaps reach 2.2 eV, it fell short of all 14 measured coefficients, typically by a third."}, "notes": ["BoltzTraP2 interpolated the bands from 208 k-points that symmetry leaves distinct, and misses further points near the edges by about 2 meV.", "Each mass is that of one parabolic band with as many holes and the same conductivity or Seebeck coefficient.", "The values without an axis are for grains of all orientations side by side.", "While one sign of carrier conducts, the coefficient depends on how the relaxation time changes with energy, and not on its length. The second set of values has scattering in proportion to the density of states, which in doped crystals missed measurements by more, nearly always falling short, and sometimes had the wrong sign.", "Doping only moves the Fermi level in the static crystal's bands, which is crude at 10²¹ per cm³. Phonon drag and polarons are left out, and whether the crystal can be so doped or so heated isn't calculated.", "The remaining notes are on the crystal's structure and ground state.", "In a compound of low-spin Fe, Co or Ni without moments, the gap in r²SCAN+U can be too wide as well as too narrow."], "caution": "Some of these results are doubtful; see the notes after them.", "values": {"net_doping_per_cm3": [1e+18, 1e+19, 1e+20, 1e+21], "seebeck_coefficient_microvolt_per_K": {"300 K": [812, 614, 416, 219], "600 K": [874, 676, 478, 280], "900 K": [904, 709, 510, 312]}, "seebeck_coefficient_with_scattering_by_density_of_states_microvolt_per_K": {"300 K": [773, 574, 377, 184], "600 K": [848, 650, 452, 255], "900 K": [895, 699, 501, 304]}, "seebeck_coefficient_by_axis_microvolt_per_K": {"a": {"300 K": [809, 610, 412, 216], "600 K": [867, 669, 470, 272], "900 K": [895, 700, 501, 303]}, "c": {"300 K": [821, 623, 424, 228], "600 K": [890, 692, 493, 296], "900 K": [921, 726, 527, 329]}}, "conductivity_over_relaxation_time_1e18_per_ohm_m_s": {"300 K": [0.0056, 0.056, 0.56, 5.4], "600 K": [0.0039, 0.039, 0.39, 3.8], "900 K": [0.003, 0.03, 0.29, 2.9]}, "conductivity_over_relaxation_time_by_axis_1e18_per_ohm_m_s": {"a": {"300 K": [0.006, 0.06, 0.6, 5.7], "600 K": [0.004, 0.04, 0.4, 3.8], "900 K": [0.0029, 0.029, 0.29, 2.8]}, "c": {"300 K": [0.0049, 0.049, 0.49, 4.8], "600 K": [0.0037, 0.037, 0.37, 3.6], "900 K": [0.0031, 0.031, 0.31, 3.0]}}, "undoped_seebeck_coefficient_microvolt_per_K": {"900 K": 65}, "undoped_seebeck_coefficient_with_scattering_by_density_of_states_microvolt_per_K": {"900 K": 119}, "undoped_seebeck_coefficient_by_axis_microvolt_per_K": {"a": {"900 K": 63}, "c": {"900 K": 69}}, "undoped_conductivity_over_relaxation_time_1e18_per_ohm_m_s": {"900 K": 0.00021}, "undoped_conductivity_over_relaxation_time_by_axis_1e18_per_ohm_m_s": {"a": {"900 K": 0.0002}, "c": {"900 K": 0.00022}}, "undoped_carriers_of_each_sign_per_cm3": {"900 K": 3.7e+16}, "fermi_level_below_the_valence_band_top_eV": {"300 K": [-0.19, -0.13, -0.07, 0.0], "600 K": [-0.43, -0.31, -0.19, -0.07], "900 K": [-0.69, -0.51, -0.33, -0.15]}, "conductivity_mass_in_electron_masses": {"300 K": [5.0, 5.0, 5.0, 5.2], "600 K": [7.2, 7.2, 7.2, 7.5], "900 K": [9.5, 9.5, 9.6, 9.8]}, "seebeck_mass_in_electron_masses": {"300 K": [12, 12, 12, 11], "600 K": [9.5, 9.6, 9.5, 9.3], "900 K": [8.2, 8.2, 8.2, 8.0]}, "highest_power_factor_over_relaxation_time_1e10_W_per_m_K2_s": {"300 K": 26, "600 K": 29, "900 K": 28}, "doping_at_that_power_factor_per_cm3": {"300 K": 1e+21, "600 K": 1e+21, "900 K": 1e+21}, "seebeck_coefficient_at_that_power_factor_microvolt_per_K": {"300 K": 219, "600 K": 280, "900 K": 312}, "gap_of_these_bands_eV": 1.9}, "structure": {"cell": {"a": 4.879, "c": 13.52}, "sites": [["Mg", "6c", 0, 0, 0.1393], ["Ni", "6c", 0, 0, 0.3396], ["O", "18f", 0.0182, 0.3778, 0.923]], "relaxed_in": "r²SCAN+U (U = 2.4 eV on Ni)", "starting_structure": "a guess, made by putting other elements into another crystal's structure, and relaxing or resizing it with learned potentials"}, "ground_state": {"method": "r²SCAN+U", "program": "dft", "energy_above_hull_meV_per_atom": 78, "magnetic_order": "none"}, "notes_on_the_results": {"notes": ["The bands have a gap of 1.90 eV, against a gap of 1.90 eV without spin–orbit coupling.", "Within 0.3 eV of their top, the valence bands have maxima at a point near k = (0.36, 0.15, 0.69) (6 valleys), at a point near k = (0.4, 0.17, 0.1) (6 valleys, 0.10 eV lower), at Γ (one valley, 0.15 eV lower) and at Γ (one valley, 0.22 eV lower). Here k is in the reciprocal axes of the conventional cell. Valleys with a barrier of under 15 meV between them count as one.", "The undoped values hang on the gap, and the coefficient above all on the assumption that electrons and holes have the same relaxation time. At 900 K they hold only for a perfect crystal, since a real one's defects can outnumber so few carriers. At 900 K the coefficient can be tens of μV/K off, since the sums count no state over 18 kT from the Fermi level. At 300 and 600 K the gap is too wide for the sums to give them.", "The highest power factor is sought among the dopings of 10¹⁷ to 10²¹ per cm³ that give the coefficient the carriers' own sign, and leave the Fermi level within 0.5 eV of the gap. At 300, 600 and 900 K it is still rising at one of those limits."]}, "run_times": {"this_property": ["r²SCAN+U+SOC single point with band energies, 2 runs (10 atoms, 100 k-points): 8 s (bands at 74 k-points) and 13 s (bands at 174 k-points) on 16 vCPUs (AMD EPYC).", "BoltzTraP2, band interpolation and Boltzmann transport (10 atoms, 11 bands, 208 irreducible k-points): 9 s on 4 vCPUs (Intel Xeon).", "BoltzTraP2, band interpolation and search for valleys (10 atoms, 11 bands, 208 irreducible k-points): 3 s on 4 vCPUs (Intel Xeon).", "Together these used 6.4 vCPU-minutes."]}}